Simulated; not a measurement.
{"formula": "MgRhPt2", "space_group": "Cmmm", "property": "relaxed structure and formation energy", "method": {"name": "r²SCAN", "program": "our DFT code", "known_error": "On alloys and other crystals with few anions or none in our tests, it missed measured formation enthalpies by 0.05 eV per atom and volumes by 1.5% on average. Its competing phases and elements may have used any of our builds. Put on one zero, their energies agreed within 0.13 meV per atom in nine of ten, but about one magnetic run in fifty ended in another state."}, "notes": ["A learned potential took the relaxation's first steps, and DFT finished it. No distortion of lower symmetry was looked for, except any that an order of spins or orbitals brings, so the crystal may be unstable against one.", "The values with spin–orbit coupling rest on a further run, with no atom moved. All the others leave it out. In our tests on six compounds, our DFT code and VASP differed by 0.01 eV per atom on average in the coupling's effect on the formation energy.", "The hull is built from a list of measured and predicted phases of these elements, in the same method. Most of those were relaxed by a learned potential and then loosely by DFT, which in a few left the potential's cell as it was.", "In our tests the cohesive energies of 22 transition metals missed by 0.4 eV per atom on average, and a compound carries its elements' errors in proportion.", "The states at the Fermi level are averaged over about 0.1 eV.", "The formation energy is relative to hcp Mg, fcc Rh and fcc Pt.", "Our list of phases has no other structure of this formula, so none was compared."], "values": {"formation_energy_eV_per_atom": -0.521, "energy_above_hull_meV_per_atom": 19, "cohesive_energy_eV_per_atom": 5.15, "band_gap_eV": 0.0, "states_at_fermi_level_per_eV_per_atom": 0.74, "unenhanced_sommerfeld_coefficient_mJ_per_K2_per_mol_of_atoms": 1.75, "density_g_per_cm3": 14.5, "volume_Å3_per_atom": 14.81, "magnetic_order": "none", "formation_energy_with_spin_orbit_eV_per_atom": -0.504, "band_gap_with_spin_orbit_eV": 0.0, "states_at_fermi_level_with_spin_orbit_per_eV_per_atom": 0.76, "dimensions_of_bonding": 3, "is_polar": false, "nearest_neighbours_Å": {"Mg–Pt": 2.74, "Rh–Pt": 2.74}, "neighbours": {"Mg": "8 Pt at 2.74 Å, 2 Rh at 2.78 Å and 2 Mg at 2.79 Å [cuboctahedron]", "Rh": "8 Pt at 2.74 Å, 2 Mg at 2.78 Å and 2 Rh at 2.79 Å [cuboctahedron]", "Pt": "4 Mg at 2.74 Å, 4 Rh at 2.74 Å and 4 Pt (2 at 2.78 and 2 at 2.79 Å) [cuboctahedron]"}, "lowest_mixture_of_other_formulas": [{"formula": "MgPt3", "space_group": "Pm-3m", "share_of_atoms": 0.5, "formation_energy_eV_per_atom": -0.625, "structure_is_from": "the Materials Project"}, {"formula": "MgPt", "space_group": "P4/mmm", "share_of_atoms": 0.25, "formation_energy_eV_per_atom": -0.912, "structure_is_by_analogy": true}, {"formula": "Rh", "share_of_atoms": 0.25}], "energy_above_that_mixture_meV_per_atom": 19}, "structure": {"cell": {"a": 5.553, "b": 7.656, "c": 2.787}, "sites": [["Mg", "2a", 0, 0, 0], ["Rh", "2b", 0.5, 0, 0], ["Pt", "4f", 0.25, 0.25, 0.5]], "relaxed_in": "r²SCAN", "before_relaxation": {"source": "a calculated one from the Alexandria database", "space_group": "Cmmm", "cell": {"a": 5.597, "b": 7.714, "c": 2.818}, "sites": [["Mg", "2a", 0, 0, 0], ["Rh", "2b", 0.5, 0, 0], ["Pt", "4f", 0.25, 0.25, 0.5]]}}, "notes_on_the_results": {"notes": ["No lower state came from starting with parallel or opposed spins."]}, "run_times": {"relaxation_and_ground_state": ["The learned potential PET-MAD, first guess at the structure, which DFT may not use (4 atoms): 11 s on 4 vCPUs (Intel Xeon).", "Our DFT code, r²SCAN single point, 16 runs: from 7 s (4 atoms, 144 k-points, spin-polarised) to 20 s (8 atoms, 270 k-points, spin-polarised, light settings) on 4 vCPUs (AMD EPYC), summing to 3.4 min.", "Our DFT code, r²SCAN single point (8 atoms, 320 k-points, spin-polarised, light settings): 6 s on 16 vCPUs (AMD EPYC).", "Our DFT code, r²SCAN relaxation (4 atoms, 704 k-points, 5 steps): 12 s on 4 vCPUs (AMD EPYC).", "Our DFT code, r²SCAN relaxation (4 atoms, 3,456 k-points, 5 steps): 15 s on 16 vCPUs (AMD EPYC).", "Our DFT code, r²SCAN single point with band energies (4 atoms, 686 k-points, bands at 553 k-points): 13 s on 4 vCPUs (AMD EPYC).", "Our DFT code, r²SCAN single point with density of states (4 atoms, 2,662 k-points): 21 s on 4 vCPUs (AMD EPYC).", "Our DFT code, r²SCAN+SOC single point with density of states (4 atoms, 2,662 k-points): 26 s on 16 vCPUs (AMD EPYC).", "Together these used 30 vCPU-minutes."]}}